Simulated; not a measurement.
{"formula": "Hf2Cu", "space_group": "I4/mmm", "property": "relaxed structure and ground state", "method": {"name": "PBE+D3", "program": "dft", "in_general": "The crystal is relaxed with density functional theory in a plane-wave PAW code, using PBE+D3, with spin. That is PBE, a GGA functional, with the D3(BJ) correction for dispersion forces. DFT starts from a learned potential's guess (PET-MAD or PET-OMat) where that lies near the starting structure, and from the starting structure too where the guess goes far. A few collinear magnetic orders are tried wherever a moment survives, and the relaxation keeps the starting symmetry unless such an order lowers it. All this is at 0 K, for perfectly ordered crystals, without zero-point energy, spin–orbit coupling or a Hubbard U."}, "structure": {"cell": {"a": 3.145, "c": 11.053}, "sites": [["Hf", "4e", 0, 0, 0.3439], ["Cu", "2a", 0, 0, 0]], "relaxed_in": "PBE+D3", "starting_structure": "a measured one from the Crystallography Open Database", "before_relaxation": {"space_group": "I4/mmm", "cell": {"a": 3.17, "c": 11.133}, "sites": [["Hf", "4e", 0, 0, 0.34], ["Cu", "2a", 0, 0, 0]]}}, "values": {"volume_Å3_per_atom": 18.22, "density_g_per_cm3": 12.78, "formation_energy_eV_per_atom": -0.144, "band_gap_eV": 0.0, "magnetic_order": "none"}, "measured": ["Measured at an unlisted temperature: a = 3.170 Å and c = 11.133 Å (Transactions of the Metallurgical Society of AIME 224, 195, 1962; COD 1524980). The relaxed volume is 2.3% smaller. In the measured cell, the relaxed fractional coordinates put every atom within 0.05 Å of its measured place."], "notes_on_the_results": {"notes": ["Relaxed Hf₂Cu: space group I4/mmm, 3 atoms in the primitive cell, 18.22 Å³ per atom, 12.78 g/cm³", "Neighbours: Hf has 4 Cu at 2.81 Å and 9 Hf (4 at 3.04, 4 at 3.14 and 1 at 3.45 Å). Cu has 8 Hf at 2.81 Å and 4 Cu at 3.14 Å [distorted cuboctahedron].", "Formation energy: −0.144 eV per atom, from hcp Hf (space group P6_3/mmc) and fcc Cu (space group Fm-3m).", "Magnetism: no moments. No lower state came from starting with parallel spins.", "Band gap (PBE+D3): none, so it is a metal. The density of states at the Fermi level, averaged over about 0.1 eV, is 0.48 per eV per atom."]}, "run_times": {"this_calculation": ["PBE+D3 single point, 4 runs (3 atoms): from 3 s (576 k-points, light settings) to 7 s (576 k-points, spin-polarised, light settings) on 4 vCPUs, summing to 18 s.", "PBE+D3 relaxation, 2 runs (3 atoms): 14 s (800 k-points, 6 steps) and 31 s (3,888 k-points, 5 steps) on 4 vCPUs (AMD EPYC).", "PBE+D3 single point with band energies (3 atoms, 800 k-points, bands at 346 k-points): 8 s on 4 vCPUs (AMD EPYC).", "s-dftd3, D3 dispersion energies at several volumes (3 atoms): 2 s on 4 vCPUs (AMD EPYC).", "Together these used 4.9 vCPU-minutes."]}}